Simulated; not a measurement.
{"formula": "Ba6RhPd2Au", "space_group": "R3", "property": "magnetic ground state among collinear orders", "method": {"name": "r²SCAN", "program": "dft", "known_error": "On metals with no moment on V to Ni or in an f shell in our tests, it told rightly whether a magnet has a net moment or is an antiferromagnet in 4 of 7, gave moments to 7 of 18 that have no magnetic order, and made weak magnets' moments several times too large. Its competing phases and elements may have used any of our builds. Put on one zero, their energies agreed within 0.13 meV per atom in nine of ten, but about one magnetic run in fifty ended in another state."}, "notes": ["The values with spin–orbit coupling rest on a further run, with no atom moved and the spins started along c. All the others leave it out."], "caution": "Some of these results are doubtful; see the notes after them.", "structure": {"cell": {"a": 7.859, "c": 22.404}, "sites": [["Ba", "9b", 0.003, 0.3268, 0], ["Ba", "9b", 0.0081, 0.693, 0.8398], ["Rh", "3a", 0, 0, 0.9219], ["Pd", "3a", 0, 0, 0.2535], ["Pd", "3a", 0, 0, 0.7474], ["Au", "3a", 0, 0, 0.4233]], "relaxed_in": "r²SCAN", "starting_structure": "a calculated one from the Alexandria database"}, "values": {"magnetic_order": "ferromagnetic", "kind_of_order_is_decided_in_this_method": false, "net_moment_μB_per_formula_unit": 0.38, "magnetisation_T": 0.011, "spin_polarisation_at_fermi_level_percent": -35, "with_spin_orbit": {"net_spin_moment_μB_per_formula_unit": 0.55}, "without_it_on_the_same_k_points": {"net_spin_moment_μB_per_formula_unit": 0.55}, "list_of_orders": [{"order": "parallel spins", "energy_meV_per_magnetic_atom": 0}, {"order": "no moments", "energy_meV_per_magnetic_atom": 4.1}]}, "ground_state": {"method": "r²SCAN", "program": "dft", "energy_above_hull_meV_per_atom": 43}, "notes_on_the_results": {"notes": ["By their coarse meshes of k-points, the list's energies can be several meV off.", "The polarisation is averaged over about 0.1 eV, and is negative since it favours the minority spin.", "The magnetic order is undecided, since no order with opposed spins was tried. The values are for parallel spins. The moment lies between the atoms. DFT often gives a metal weak moments that the real one lacks, so this one's may not be real.", "This is the lowest state found from two collinear starts. The list's distances and energies, per Rh or Pd atom, are from rougher runs with fewer k-points, on the structure relaxed from parallel spins. With the two compared states relaxed and with the full k-points, the best other state lies 3.3 meV per Rh or Pd atom higher. Most of the moment lies outside the spheres of the atoms that count as magnetic, so these energies aren't couplings between those atoms' spins.", "Its states at the Fermi level have no value with spin–orbit coupling, since the ground state and the further runs with it and without it don't all have the same net moment, which may or may not be the coupling's doing."]}}